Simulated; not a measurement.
{"formula": "VZnAl2", "space_group": "I-4m2", "property": "optical response and colour of a metal", "method": {"name": "r²SCAN", "program": "dft", "known_error": "In our tests on 21 metals, its reflectance near 633 nm missed the measured one by 4 percentage points in the median, but by 19 to 28 in copper, TiN and AuAl₂, and in an earlier test by 38 in VN."}, "notes": ["The spectrum is that of independent particles, without local fields or spin–orbit coupling. The free electrons' damping isn't calculated, but taken as 0.1 eV. The transitions between bands are smeared by 0.1 eV, and their lifetimes, which would smooth peaks and dips, are left out.", "A reflectance is a flat surface's at normal incidence, and the colour is that of its mirror reflection in daylight. They and ε are means over polarisations. The film is free-standing and has that mean ε, and the sunlight is AM1.5G. The sphere is far smaller than the wavelength, and a value for a range is a mean over photon energy.", "These are the figures of the magnetic order that is given, and can change much with that order. The plasma energy and colour can be far off if the moments are false.", "The lowest plasmon is taken as the first energy at which ε₁ rises through zero with an ε₂ under 2, or under 5 if that zero is sharp. The strongest peak of energy loss can lie far higher. Over 8 eV ε₁ often grazes zero, so the plasmon can be many eV wide, and another zero could have counted. Its energy hasn't been tested against measurement.", "The remaining notes are on the crystal's structure and ground state.", "r²SCAN can give a metal moments that are too large, or that the real one lacks, and can choose the wrong order."], "structure": {"cell": {"a": 3.706, "c": 8.343}, "sites": [["V", "2a", 0, 0, 0], ["Zn", "2c", 0, 0.5, 0.25], ["Al", "2b", 0, 0, 0.5], ["Al", "2d", 0, 0.5, 0.75]], "relaxed_in": "r²SCAN", "starting_structure": "a calculated one from the Alexandria database"}, "values": {"unscreened_plasma_energy_of_free_electrons_eV": 3.8, "least_unscreened_plasma_energy_over_polarisations_eV": 3.67, "polarisation_of_plasmon_and_onset": "none, as they are those of the mean ε", "lowest_plasmon_eV": 16.72, "interband_onset_eV": null, "reflectance_percent": {"450 nm": 47, "550 nm": 48, "633 nm": 48, "650 nm": 47}, "permittivity_at_633_nm": {"ε1": 13, "ε2": 17}, "interband_ε2": {"0.5 eV": 26, "0.75 eV": 22, "1 eV": 19, "1.25 eV": 15, "1.5 eV": 13, "2 eV": 17, "3 eV": 17, "5 eV": 18}, "colour_CIELAB": {"L*": 75, "a*": -1, "b*": 1, "C*": 2}, "sunlight_absorbed_by_an_opaque_piece_percent": 51, "daylight_through_a_10_nm_film_percent": 23, "width_of_hyperbolic_range_eV": 0.0, "absorption_of_a_small_sphere_in_water_um2_per_um3": {"400 to 700 nm": 9.8, "700 to 1350 nm": 5.4}, "mean_interband_ε2_from_800_to_2500_nm": 19}, "ground_state": {"method": "r²SCAN", "program": "dft", "energy_above_hull_meV_per_atom": 51, "magnetic_order": "ferromagnetic"}, "notes_on_the_results": {"notes": ["The free electrons' plasma energy is 3.80 eV (3.7 across c and 4.0 along c). The mean ε₁ first rises through zero at 0.84 eV, but with an ε₂ of 24 that is too damped to count as a plasmon. The lowest zero that is sharp, or has little loss, is the plasmon at 16.72 eV.", "Up to 8 eV, the mean ε₂ of the transitions between bands has local peaks of 21 at 2.5 eV and 25 at 4.4 eV. It is already over 1 at 0.3 eV, the lowest energy that is looked at, so no onset is given. A clear window, in which it stays under 1 just above the plasmon, is looked for only where the plasmon lies under 5 eV.", "At 633 nm, depending on the polarisation, it reflects 46% across c and 52% along c, a contrast of 6 points.", "Between 0.5 and 5 eV, a small sphere of it in water absorbs with its most prominent peak at 1.28 eV, where its cross-section for each volume is 6.4 μm² per μm³ and ε is 4.6 + 16i for the polarisation that absorbs most. By 5 eV that cross-section has risen further, to 30. The sphere's plasmon needs ε₁ near −3.5 and a small ε₂.", "From 4.33 eV to 4.72 eV, ε₁ is negative for one polarisation and positive for another, and that is the widest of several such stretches. But to count as hyperbolic it has to be larger in size than ε₂ in both, and no such range is 0.05 eV wide. Within that stretch it comes nearest at 4.44 eV, where ε is −4.9 + 24i across c and 5.1 + 25i along c."]}, "run_times": {"this_property": ["r²SCAN single point with independent-particle optics (4 atoms, 4,608 k-points, 42 bands, k·p interpolation between the k-points, spin-polarised): 2.3 min on 4 vCPUs (Intel Xeon)."]}}